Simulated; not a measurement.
{"material": "amorphous Ta₉₄Ga₆ oxide", "nominal_atomic_percent": {"Ga": 1.74, "O": 70.93, "Ta": 27.33}, "how_its_cells_were_made": "The learned potential PET-MAD-S 1.6 cooled 6 melts of about 102 atoms (starting temperature 4200 to 4500 K) at 92 to 99 K/ps, with its pressure corrected to DFT's, to 45% of their starting temperature, and then to 300 K in a few ps. VASP, in r²SCAN+rVV10 without spin, then relaxed each glass's atoms and volume at 0 K. Springs kept the hot anions from pairing. So fast a quench leaves more disorder than a real glass has, and the composition may really crystallise or unmix.", "cell": "Number 4 of 6. One cell's values scatter about the glass's.", "atoms_in_the_cell": {"Ga": 2, "O": 73, "Ta": 28}, "structure": {"method": "A learned potential's quench, last relaxed in r²SCAN+rVV10 by our DFT code.", "cubic_cell_side_angstrom": 11.67, "positions_angstrom": {"Ga": [[4.44, 4.47, 6.86], [8.11, 6.17, 9.36]], "O": [[9.23, 2.83, 4.0], [8.85, 3.46, 0.31], [5.18, 7.49, 6.26], [4.58, 11.14, 3.82], [3.89, 2.51, 10.4], [3.23, 10.03, 2.06], [1.51, 9.35, 0.05], [0.62, 8.27, 6.07], [7.65, 4.29, 2.47], [2.88, 11.1, 6.32], [2.36, 0.95, 3.63], [3.97, 7.54, 2.55], [10.0, 9.12, 7.57], [7.55, 2.16, 6.15], [8.05, 1.32, 2.36], [1.2, 2.02, 9.99], [9.01, 7.26, 2.21], [1.35, 7.73, 2.22], [6.91, 9.67, 6.64], [6.04, 2.9, 3.93], [10.61, 10.12, 10.39], [10.92, 2.4, 1.6], [3.11, 4.06, 5.71], [7.6, 7.41, 8.13], [10.11, 1.72, 10.46], [10.98, 8.26, 3.92], [8.49, 8.05, 5.01], [9.49, 10.3, 5.43], [10.25, 6.7, 6.58], [7.48, 6.73, 10.98], [6.42, 2.9, 11.23], [9.09, 4.12, 7.24], [8.34, 10.09, 2.98], [6.35, 10.91, 1.52], [3.05, 11.65, 9.27], [3.78, 7.64, 11.44], [10.21, 11.48, 1.22], [0.02, 7.6, 9.43], [3.29, 8.92, 4.76], [10.93, 8.88, 1.41], [5.27, 7.51, 9.44], [1.91, 6.09, 10.46], [5.69, 5.47, 1.13], [0.46, 4.98, 8.57], [6.27, 8.72, 3.82], [6.06, 8.14, 1.11], [0.87, 0.3, 0.06], [4.81, 9.8, 8.12], [0.5, 6.22, 3.86], [1.49, 3.6, 3.45], [1.25, 9.98, 3.94], [0.21, 4.49, 5.99], [3.6, 5.66, 8.01], [2.09, 2.34, 0.82], [11.29, 6.55, 0.4], [4.6, 5.32, 10.5], [7.87, 0.49, 11.34], [7.67, 2.23, 8.92], [3.77, 11.65, 0.19], [2.74, 8.37, 8.64], [7.0, 4.69, 9.14], [10.39, 5.11, 2.4], [7.19, 0.08, 4.62], [8.33, 9.51, 0.57], [5.62, 5.93, 4.0], [6.21, 4.66, 6.41], [1.03, 10.25, 8.21], [4.5, 1.6, 2.15], [3.95, 4.02, 2.61], [2.74, 6.55, 4.8], [9.88, 5.67, 9.31], [5.19, 3.15, 8.1], [11.65, 4.04, 11.16]], "Ta": [[2.75, 8.44, 1.2], [5.71, 6.82, 11.49], [8.34, 11.4, 1.37], [0.05, 5.76, 10.35], [6.03, 8.31, 7.67], [2.67, 1.13, 10.76], [11.6, 2.17, 11.48], [10.17, 8.47, 5.67], [5.33, 3.67, 9.95], [2.99, 10.27, 8.04], [7.57, 1.91, 4.26], [1.64, 4.85, 4.82], [10.99, 7.0, 2.23], [11.28, 9.25, 8.85], [3.37, 6.8, 9.43], [8.21, 2.2, 10.71], [7.29, 3.51, 7.42], [4.65, 11.43, 1.88], [10.69, 5.12, 7.38], [4.73, 7.63, 4.25], [2.81, 10.92, 4.44], [1.39, 8.04, 4.43], [7.71, 9.95, 4.96], [9.46, 3.55, 2.18], [7.71, 8.56, 1.99], [2.79, 2.5, 2.52], [5.8, 4.54, 2.8], [11.49, 10.28, 0.37]]}}, "density": {"method": "The volume that VASP's r²SCAN+rVV10 gave after the learned potential's quench.", "known_error": "It was 4% from the measured density (root mean square) in 45 oxide glasses and dense films.", "g_per_cm3": 6.66}, "thermal_conductivity": {"method": "Calculated by the harmonic theory of Allen and Feldman, in r²SCAN+rVV10 without spin, by our plane-wave PAW DFT code. That relaxed the cell's atoms again at its volume, to 0.003 eV/Å, and found its force constants by perturbation theory, at 500 eV and Γ. They were interpolated to 4×4×4 wavevectors, with the long-ranged forces of the Born charges. A mode's diffusivity sums its couplings to the others by the heat flux, and we gave that sum's delta function a Gaussian's standard deviation of 1 meV, which is four spacings of the lower half of the modes. The modes have Bose–Einstein statistics, and the structure is frozen at every temperature. Anharmonicity, the long free paths of sound waves, any electrons' heat and a film's interfaces are left out.", "known_error": "It usually reads low, and it failed its check on films. For about 55 bulk oxide glasses at room temperature, it gave a median 0.8 of the measured value, and 0.65 to 1.1 for eight in ten. About a quarter of those were measured as diffusivities, which we multiplied by our own heat capacities. For 19 oxide and nitride films the median was 0.8 too, but that range was 0.5 to 1.6, and it predicted the changes between one laboratory's films no better than assuming none. In–Zn and In–Ga–Zn oxides read 0.45 to 0.75, and no oxide of Hf or Zr could be checked. Other temperatures are nearly unchecked, and the cold values can be much lower still, as Si₃N₄'s was at 100 K.", "at_300_k_w_per_m_k": 0.567, "along_x_y_and_z_at_300_k_w_per_m_k": [0.578, 0.565, 0.557], "by_temperature_w_per_m_k": {"100 K": 0.31, "150 K": 0.408, "200 K": 0.477, "250 K": 0.528, "300 K": 0.567, "400 K": 0.618, "500 K": 0.649, "600 K": 0.668}}, "dielectric_response": {"method": "Perturbation theory in r²SCAN+rVV10 by our DFT code, on a shifted 2×2×2 mesh, with the ions' part from the harmonic modes at Γ. One soft mode can dominate that part in a cell.", "known_error": "These weren't themselves checked against measurements. In 356 oxide cells both constants were a median 2% above those of a method in VASP, whose static constant erred by about 25% against measured oxides. That one was 1.6 to 1.8 times too high for five of nine films with much La or Zr, and only 0.4 to 0.6 of the four highest measured constants, those of Nb₂O₅, SrTa₂O₆, LaLuO₃ and a bismuth borate.", "electronic_dielectric_constant": 3.86, "static_dielectric_constant": 15.5, "mean_born_charges_e": {"Ga": 3.25, "O": -2.42, "Ta": 6.07}}, "run_times": ["r²SCAN+rVV10 relaxation, perturbation theory with a field and Allen–Feldman sums in our DFT code (103 atoms): 818 s on 16 vCPUs (AMD EPYC)."]}